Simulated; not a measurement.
{"formula": "Li3CmBi2", "space_group": "P-3m1", "property": "electric field gradients and quadrupole couplings", "method": {"name": "r²SCAN", "program": "dft", "known_error": "In our tests on 74 crystals, none a known magnet or with a U, 83 quadrupole couplings lay typically 10% from the measured ones, but small ones can be far off, and in four salts with nearly degenerate d orbitals Fe's Mössbauer splittings were mostly 1.6 to 3 times too large."}, "notes": ["The gradients are for atoms at rest. Vzz is the tensor's principal value of largest size. A coupling is the size of eQVzz/h, for the isotope's tabulated quadrupole moment Q (Stone, IAEA, INDC(NDS)-0833, 2021, and for Bi arXiv:2503.19488). A site's number counts its element's sites in the structure's order. The gradients are calculated with harder PAW data than usual, which can change the gradients at elements other than Bi by about a tenth.", "Spin–orbit coupling is left out, which can move the gradients at and beside Cm and Bi. In our tests it moved some heavy elements' by next to nothing, and Bi's in Bi₂Se₃ by over half.", "The gradients are those of the magnetic state, whose order, uneven filling of the orbitals or slight distortion can give a site a gradient or an asymmetry that the structure's symmetry forbids. Where it makes a site's atoms differ, the largest is given. An NQR line leaves out the hyperfine field of that order, which would split it.", "The remaining notes are on the crystal's structure and ground state.", "Nearly all the compounds of Cm from which the hull is built are copies of like elements' compounds, so a missing competing phase is likelier than usual.", "r²SCAN can choose the wrong magnetic order in a metal."], "caution": "Some of these results are doubtful; see the notes after them.", "values": {"sites": {"Li1": {"Vzz_1e21_V_per_m2": -0.02}, "Li2": {"Vzz_1e21_V_per_m2": 0.02}, "Cm": {"Vzz_1e21_V_per_m2": null}, "Bi": {"Vzz_1e21_V_per_m2": 3.38, "asymmetry": 0.0, "Vzz_axis": "along c (towards a neighbouring Li)", "isotope": "209Bi", "quadrupole_coupling_size_MHz": 34.5, "highest_NQR_line_MHz": 5.75}}}, "structure": {"cell": {"a": 4.67, "c": 7.419}, "sites": [["Li", "1a", 0, 0, 0], ["Li", "2d", "1/3", "2/3", 0.1464], ["Cm", "1b", 0, 0, 0.5], ["Bi", "2d", "1/3", "2/3", 0.7501]], "relaxed_in": "r²SCAN", "starting_structure": "a guess, made by putting other elements into another crystal's structure, with its cell estimated from like compounds, by learned potentials and a fit to DFT's volumes"}, "ground_state": {"method": "r²SCAN", "program": "dft", "energy_above_hull_meV_per_atom": 0, "magnetic_order": "ferromagnetic", "kind_of_order_is_decided_in_this_method": false}, "notes_on_the_results": {"notes": ["In 10²¹ V/m², Vzz comes out as −4.97 (asymmetry 0.00) at Cm. That isn't given as a value, since the f shell may be partly filled, and this calculation can't be relied on for which of its orbitals are filled.", "By Löwdin's projections, Bi's p orbital along the axis of Vzz holds 1.45 electrons, and the two across it 1.44 each on average. These counts move charge from anions to cations, so they compare only between sites with like neighbours, and to about 0.03 electron. In our tests an imbalance of under 0.2 electron followed the gradient poorly.", "At Li1 and Li2, a coarser mesh of k-points may change the gradient by up to a quarter, or by 0.04 × 10²¹ V/m² where it is small.", "At Li1 the asymmetry comes out as 0.00, and 7Li's coupling and highest NQR line as 0.018 and 0.009 MHz. Only Vzz is given as a value, and it shows only that the gradient is near zero, since in a metal so small a one may be mostly the k-mesh's noise.", "At Li2 the asymmetry comes out as 0.00, and 7Li's coupling and highest NQR line as 0.015 and 0.007 MHz. Only Vzz is given as a value, and it shows only that the gradient is near zero, since in a metal so small a one may be mostly the k-mesh's noise.", "The remaining notes are on the crystal's structure and ground state.", "The magnetic order is undecided, since the lowest states are too close to rank with confidence.", "The gap depends on the order: in r²SCAN and on the same k-points, another state, with opposed spins and no net moment, has a gap of 0.37 eV.", "Spin–orbit coupling takes the ground state's density of states at the Fermi level from 0.03 to 0.07 per eV per atom."]}, "run_times": {"this_property": ["r²SCAN single point with electric field gradients, 2 runs (6 atoms, spin-polarised, 800 eV cutoff): 40 s (3,300 k-points) and 82 s (1,728 k-points) on 16 vCPUs.", "r²SCAN single point (6 atoms, 756 k-points, spin-polarised): 90 s on 4 vCPUs (Intel Xeon).", "Together these used 39 vCPU-minutes."]}}